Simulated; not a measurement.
{"formula": "Ca2CoRu3B4", "space_group": "P-4m2", "property": "vacancy", "of": {"defect": "Ru vacancy", "site": ["Ru", "1c", 0.5, 0.5, 0.5], "charge": 0}, "method": {"name": "r²SCAN supercell, relaxed in a fixed cell", "program": "dft", "known_error": "In 25 pure metals the vacancy's energy was 0.3 eV from the measured one on average and up to 1.1 eV off; no alloy or metallic compound was checked, and of magnetic compounds only two oxides, whose O vacancies were 0.3 and 0.9 eV too high."}, "notes": ["It is in a supercell of 80 atoms that repeats every 11.0 Å.", "In the compound the chemical potential of Ru is at most its element's, and wherever it is lower, the vacancy costs less by as much.", "An element's sites are numbered in the order in which the structure lists them.", "The remaining notes are on the crystal's structure and ground state.", "r²SCAN puts the magnetic metals Cr, Fe and Co too low in energy beside many of their compounds, so one that has been made can seem unstable, most of all where that element is among its competing phases."], "values": {"formation_energy_with_its_atom_put_in_its_element_eV": 2.49, "the_same_with_no_atom_moved_eV": 2.79, "element_as": "hcp Ru (space group P6_3/mmc)", "change_of_net_moment_muB": 0.0}, "structure": {"cell": {"a": 3.892, "c": 9.791}, "sites": [["Ca", "2g", 0, 0.5, 0.2453], ["Co", "1a", 0, 0, 0], ["Ru", "1b", 0.5, 0.5, 0], ["Ru", "1c", 0.5, 0.5, 0.5], ["Ru", "1d", 0, 0, 0.5], ["B", "2g", 0, 0.5, 0.5699], ["B", "2g", 0, 0.5, 0.936]], "relaxed_in": "r²SCAN", "starting_structure": "a calculated one, made by putting other elements into a structure from the Materials Project or the Crystallography Open Database and relaxing it with the learned potential PET-OMat"}, "ground_state": {"method": "r²SCAN", "program": "dft", "energy_above_hull_meV_per_atom": 27, "magnetic_order": "none"}, "notes_on_the_results": {"notes": ["Of the sites that DFT relaxed, the cheapest is Ru2.", "Relaxing moves the nearest atoms: 4 B by 0.01 Å outwards.", "A learned potential (PET-OMat) gave DFT its first guesses, and found no other low minimum by pushing the atoms around this vacancy. Also relaxed: Ru3, 0.01 eV higher (its largest move is Ca's 0.06 Å); Ru1 from its first guess, 0.64 eV higher (its largest move is B's 0.32 Å); Ru1 from a pushed guess, 0.87 eV higher (its largest move is B's 1.16 Å and its shortest new contact is B–B at 1.76 Å). Part of that comparison is only on the relaxation's coarser k-points."]}, "run_times": {"this_property": ["The learned potential PET-OMat, relaxations of a supercell with a vacancy (79 atoms, 3 defect positions): 55 s on 16 vCPUs (Intel Xeon).", "r²SCAN relaxation in a fixed cell, 6 runs (16 k-points): from 26 s (79 atoms, 5 steps) to 44 s (80 atoms, 4 steps) on 16 vCPUs, summing to 3.2 min.", "r²SCAN single point, 15 runs (79 atoms): from 21 s (16 k-points) to 3.5 min (16 k-points, spin-polarised) on 16 vCPUs, summing to 18 min.", "r²SCAN single point, 2 runs (10 atoms): 13 s (128 k-points) and 44 s (1,176 k-points) on 4 vCPUs (Intel Xeon).", "Together these used 5.9 vCPU-hours.", "Its runs, timed or not, include those on the perfect crystal, but not any shared ones behind its element's energy."]}}